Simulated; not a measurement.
{"formula": "LiGe2N3", "space_group": "Cmc2_1", "property": "Seebeck coefficient against doping and temperature", "of": {"carriers": "electrons"}, "method": {"name": "Boltzmann equation at a constant relaxation time, on HSE06's bands with spin–orbit coupling, as our own script fitted them to its levels and r²SCAN's", "program": "The DFT code and BoltzTraP2 26.3.1", "known_error": "In our only tests with gaps over 1 eV in r²SCAN, on three oxides and TiCoSb, whose gaps reach 2.2 eV, it fell short of all 14 measured coefficients, typically by a third."}, "notes": ["BoltzTraP2 interpolated the bands from 235 k-points that symmetry leaves distinct, and misses further points near the edges by about 2 meV.", "Each mass is that of one parabolic band with as many electrons and the same conductivity or Seebeck coefficient.", "The values without an axis are for grains of all orientations side by side.", "While one sign of carrier conducts, the coefficient depends on how the relaxation time changes with energy, and not on its length. The second set of values has scattering in proportion to the density of states, which in doped crystals missed measurements by more, nearly always falling short, and sometimes had the wrong sign.", "The highest power factor is sought among the dopings of 10¹⁷ to 10²¹ per cm³ that give the coefficient the carriers' own sign, and leave the Fermi level within 0.5 eV of the gap.", "Doping only moves the Fermi level in the static crystal's bands, which is crude at 10²¹ per cm³. Phonon drag and polarons are left out, and whether the crystal can be so doped or so heated isn't calculated.", "The remaining notes are on the crystal's structure and ground state.", "The gap in r²SCAN is typically 20 to 30% too narrow, by our tests."], "caution": "Some of these results are doubtful; see the notes after them.", "values": {"net_doping_per_cm3": [1e+18, 1e+19, 1e+20, 1e+21], "seebeck_coefficient_microvolt_per_K": {"300 K": [-346, -162, -45, null], "600 K": [-436, -243, -87, null], "900 K": [-490, -294, -123, null]}, "seebeck_coefficient_with_scattering_by_density_of_states_microvolt_per_K": {"300 K": [-296, -122, -25, null], "600 K": [-385, -196, -53, null], "900 K": [-437, -243, -79, null]}, "seebeck_coefficient_by_axis_microvolt_per_K": {"a": {"300 K": [-346, -162, -45, null], "600 K": [-436, -243, -87, null], "900 K": [-489, -294, -122, null]}, "b": {"300 K": [-345, -162, -45, null], "600 K": [-436, -243, -87, null], "900 K": [-490, -294, -123, null]}, "c": {"300 K": [-346, -162, -45, null], "600 K": [-436, -243, -87, null], "900 K": [-490, -295, -123, null]}}, "conductivity_over_relaxation_time_1e18_per_ohm_m_s": {"300 K": [0.088, 0.87, 7.9, null], "600 K": [0.084, 0.84, 7.7, null], "900 K": [0.081, 0.81, 7.5, null]}, "conductivity_over_relaxation_time_by_axis_1e18_per_ohm_m_s": {"a": {"300 K": [0.079, 0.78, 7.1, null], "600 K": [0.076, 0.75, 7.0, null], "900 K": [0.073, 0.73, 6.8, null]}, "b": {"300 K": [0.081, 0.8, 7.3, null], "600 K": [0.078, 0.77, 7.2, null], "900 K": [0.075, 0.74, 7.0, null]}, "c": {"300 K": [0.1, 1.0, 9.2, null], "600 K": [0.099, 0.98, 9.1, null], "900 K": [0.095, 0.95, 8.9, null]}}, "fermi_level_above_the_conduction_band_bottom_eV": {"300 K": [-0.04, 0.04, 0.23, null], "600 K": [-0.13, 0.0, 0.22, null], "900 K": [-0.25, -0.06, 0.2, null]}, "conductivity_mass_in_electron_masses": {"300 K": [0.32, 0.33, 0.36, null], "600 K": [0.33, 0.34, 0.36, null], "900 K": [0.35, 0.35, 0.37, null]}, "seebeck_mass_in_electron_masses": {"300 K": [0.32, 0.32, 0.33, null], "600 K": [0.32, 0.32, 0.33, null], "900 K": [0.32, 0.32, 0.33, null]}, "highest_power_factor_over_relaxation_time_1e10_W_per_m_K2_s": {"300 K": 2.3, "600 K": 6.4, "900 K": 11}, "doping_at_that_power_factor_per_cm3": {"300 K": 2e+19, "600 K": 4e+19, "900 K": 8e+19}, "seebeck_coefficient_at_that_power_factor_microvolt_per_K": {"300 K": -131, "600 K": -135, "900 K": -137}, "gap_of_these_bands_eV": 4.37}, "structure": {"cell": {"a": 9.542, "b": 5.514, "c": 5.046}, "sites": [["Li", "4a", 0, 0.158, 0], ["Ge", "8b", 0.1635, 0.3332, 0.4952], ["N", "4a", 0, 0.2016, 0.5971], ["N", "8b", 0.1874, 0.3518, 0.1269]], "relaxed_in": "r²SCAN", "starting_structure": "a calculated one from the Materials Project"}, "ground_state": {"method": "r²SCAN", "program": "dft", "energy_above_hull_meV_per_atom": 0, "magnetic_order": "none"}, "notes_on_the_results": {"notes": ["The bands are r²SCAN's, corrected by a fit to HSE06's own levels at 46 k-points. Near the edges the fit misses a point that is left out of it by about 2 meV, on average.", "The bands have a gap of 4.37 eV, against a gap of 3.48 eV in r²SCAN with spin–orbit coupling.", "Within 0.3 eV of their bottom, the conduction bands have minima at Γ (one valley).", "A null Seebeck coefficient at one doping is where the Fermi level would lie over 0.5 eV beyond the gap, which wasn't calculated."]}, "run_times": {"this_property": ["r²SCAN+SOC single point with band energies, 4 runs (12 atoms, 72 k-points): from 8 s (bands at 12 k-points) to 30 s (bands at 147 k-points) on 16 vCPUs (AMD EPYC), summing to 73 s.", "r²SCAN+SOC single point with band energies (12 atoms, 72 k-points, bands at 4 k-points): 18 s on 4 vCPUs (AMD EPYC).", "Gaussian-process model of a hybrid's correction to the bands, 3 runs: 2 s each on 4 vCPUs (Intel Xeon), summing to 6 s.", "HSE06+SOC single point with band energies, 2 runs (12 atoms, 36 k-points, light settings): 64 s (bands at 15 k-points) and 81 s (bands at 19 k-points) on 16 vCPUs (AMD EPYC).", "BoltzTraP2, band interpolation and Boltzmann transport (12 atoms, 14 bands, 235 irreducible k-points): 7 s on 4 vCPUs (Intel Xeon).", "BoltzTraP2, band interpolation and search for valleys (12 atoms, 14 bands, 235 irreducible k-points): 3 s on 4 vCPUs (Intel Xeon).", "Together these used 60 vCPU-minutes."]}}